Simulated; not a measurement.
{"formula": "Mn5ZnGa4", "space_group": "P4/mmm", "property": "magnetic ground state among collinear orders", "method": {"name": "r²SCAN", "program": "dft", "known_error": "On metals of V to Ni other than oxides and halides in our tests, it told rightly whether a magnet has a net moment or is an antiferromagnet in 82 of 96, made strong magnets' net moments 14% too large on average, and gave moments to 13 of 22 that have no magnetic order. Its competing phases and elements may have used any of our builds. Put on one zero, their energies agreed within 0.13 meV per atom in nine of ten, but about one magnetic run in fifty ended in another state."}, "notes": ["The moments are spins alone, and a site's is that within a sphere whose radius is about 0.4 of its atom's shortest bond.", "A label such as Mn1 counts that element's sites, in the structure's order.", "Moments that are too large can reverse the polarisation's sign, as they do in iron.", "In our tests r²SCAN made most magnetic metals' net moments too large, a few by over half. A weak moment can be several times too large, and even a large one may not be real.", "r²SCAN's large moments on Mn made several metals' volumes over 5% too large in our tests."], "caution": "Some of these results are doubtful; see the notes after them.", "values": {"magnetic_order": "ferrimagnetic", "kind_of_order_is_decided_in_this_method": false, "net_moment_μB_per_formula_unit": 3.44, "magnetisation_T": 0.28, "site_moments_μB": {"Mn1": 3.43, "Mn2": -3.44, "Mn3": 3.5, "Zn": -0.11}, "spin_polarisation_at_fermi_level_percent": -16, "list_of_orders": [{"order": "the ground state's order (spins opposed in none of the Mn1–Mn1 pairs at 2.69 Å, all of the Mn2–Mn3 pairs at 3.75 Å, all of the Mn1–Mn2 pairs at 3.75 Å and none of the Mn3–Mn3 pairs at 3.76 Å)", "energy_meV_per_magnetic_atom": -20}, {"order": "spins opposed in none of the Mn1–Mn1 pairs at 2.69 Å, all of the Mn2–Mn3 pairs at 3.75 Å, all of the Mn1–Mn2 pairs at 3.75 Å and all of the Mn3–Mn3 pairs at 3.76 Å", "energy_meV_per_magnetic_atom": -15.2}, {"order": "spins opposed in none of the Mn1–Mn1 pairs at 2.69 Å, half of the Mn2–Mn3 pairs at 3.75 Å, half of the Mn1–Mn2 pairs at 3.75 Å and none of the Mn3–Mn3 pairs at 3.76 Å", "energy_meV_per_magnetic_atom": -9.2}, {"order": "parallel spins", "energy_meV_per_magnetic_atom": 0}, {"order": "spins opposed in all of the Mn1–Mn1 pairs at 2.69 Å, none of the Mn2–Mn3 pairs at 3.75 Å, none of the Mn1–Mn2 pairs at 3.75 Å and all of the Mn3–Mn3 pairs at 3.76 Å", "energy_meV_per_magnetic_atom": 24}]}, "structure": {"cell": {"a": 2.789, "c": 18.108}, "sites": [["Mn", "1a", 0, 0, 0], ["Mn", "2g", 0, 0, 0.2001], ["Mn", "2g", 0, 0, 0.3996], ["Zn", "1d", 0.5, 0.5, 0.5], ["Ga", "2h", 0.5, 0.5, 0.1002], ["Ga", "2h", 0.5, 0.5, 0.3004]], "relaxed_in": "r²SCAN", "starting_structure": "a calculated one from the Alexandria database"}, "ground_state": {"method": "r²SCAN", "program": "dft", "energy_above_hull_meV_per_atom": 17}, "notes_on_the_results": {"notes": ["By their coarse meshes of k-points, the list's energies can be several meV off.", "The polarisation is averaged over about 0.1 eV, and is negative since it favours the minority spin.", "The magnetic order is undecided, since the lowest states are too close to rank with confidence. One of them has opposed spins and no net moment, and the values are for another. Spins are parallel out to 2.79 Å, and opposed in all of the Mn2–Mn3 pairs at 3.61 Å and in all of the Mn1–Mn2 pairs at 3.62 Å.", "This is the lowest state found from 29 collinear starts. The list's distances and energies, per Mn, are from rougher runs with fewer k-points, on the structure relaxed from parallel spins. With the two compared states relaxed and with the full k-points, this state lies 53 meV per Mn below parallel spins. The list leaves out further states, from −8.7 up.", "This order ends lower than in the list, after a relaxation that strains the crystal by up to 3.6%."]}}